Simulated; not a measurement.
{"formula": "PdPtCuAu", "space_group": "P4mm", "property": "relaxed structure and formation energy", "method": {"name": "r²SCAN", "program": "dft", "known_error": "On alloys and other crystals with few anions or none in our tests, it missed measured formation enthalpies by 0.05 eV per atom and volumes by 1.5% on average. Its competing phases and elements may have used any of our builds. Put on one zero, their energies agreed within 0.13 meV per atom in nine of ten, but about one magnetic run in fifty ended in another state."}, "notes": ["A learned potential took the relaxation's first steps, and DFT finished it. No distortion of lower symmetry was looked for, except any that an order of spins or orbitals brings, so the crystal may be unstable against one.", "The values with spin–orbit coupling rest on a further run, with no atom moved. All the others leave it out.", "The hull is built from a list of measured and predicted phases of these elements, in the same method. Most of those were relaxed by a learned potential and then loosely by DFT, which in a few left the potential's cell as it was.", "In our tests the cohesive energies of 22 transition metals missed by 0.4 eV per atom on average, and a compound carries its elements' errors in proportion.", "The states at the Fermi level are averaged over about 0.1 eV.", "The formation energy is relative to fcc Pd (ferromagnetic in r²SCAN, unlike the real metal; the moments lower that metal by about 10 meV per Pd atom), fcc Pt, fcc Cu and fcc Au.", "Our list of phases has no other structure of this formula, so none was compared."], "values": {"formation_energy_eV_per_atom": -0.105, "energy_above_hull_meV_per_atom": 43, "cohesive_energy_eV_per_atom": 4.38, "band_gap_eV": 0.0, "states_at_fermi_level_per_eV_per_atom": 0.59, "unenhanced_sommerfeld_coefficient_mJ_per_K2_per_mol_of_atoms": 1.39, "density_g_per_cm3": 15.78, "volume_Å3_per_atom": 14.78, "magnetic_order": "none", "formation_energy_with_spin_orbit_eV_per_atom": -0.108, "band_gap_with_spin_orbit_eV": 0.0, "states_at_fermi_level_with_spin_orbit_per_eV_per_atom": 0.61, "dimensions_of_bonding": 3, "is_polar": true, "nearest_neighbours_Å": {"Pt–Cu": 2.62, "Cu–Au": 2.69, "Pd–Pd": 2.79}, "neighbours": {"Pd": "4 Pd at 2.79 Å, 4 Pt at 2.79 Å and 4 Au at 2.86 Å [cuboctahedron]", "Pt": "4 Cu at 2.62 Å, 4 Pt at 2.79 Å and 4 Pd at 2.79 Å [cuboctahedron]", "Cu": "4 Pt at 2.62 Å, 4 Au at 2.69 Å and 4 Cu at 2.79 Å [cuboctahedron]", "Au": "4 Cu at 2.69 Å, 4 Au at 2.79 Å and 4 Pd at 2.86 Å [cuboctahedron]"}, "shortest_distances_of_other_pairs_Å": {"Pt–Au": 3.56, "Pd–Cu": 3.7}, "lowest_mixture_of_other_formulas": [{"formula": "PdAu", "space_group": "I4_1/amd", "share_of_atoms": 0.5, "formation_energy_eV_per_atom": -0.111, "structure_is_from": "our own calculations"}, {"formula": "PtCu", "space_group": "R-3m", "share_of_atoms": 0.5, "formation_energy_eV_per_atom": -0.184, "structure_is_from": "the Materials Project"}], "energy_above_that_mixture_meV_per_atom": 43}, "structure": {"cell": {"a": 2.789, "c": 7.603}, "sites": [["Pd", "1a", 0, 0, 0], ["Pt", "1b", 0.5, 0.5, 0.2604], ["Cu", "1a", 0, 0, 0.4871], ["Au", "1b", 0.5, 0.5, 0.7284]], "relaxed_in": "r²SCAN", "before_relaxation": {"source": "a calculated one from the Alexandria database", "space_group": "P4mm", "cell": {"a": 2.812, "c": 7.734}, "sites": [["Pd", "1a", 0, 0, 0], ["Pt", "1b", 0.5, 0.5, 0.2591], ["Cu", "1a", 0, 0, 0.4858], ["Au", "1b", 0.5, 0.5, 0.729]]}}, "notes_on_the_results": {"notes": ["No lower state came from starting with parallel or opposed spins."]}, "run_times": {"relaxation_and_ground_state": ["The learned potential PET-MAD, first guess at the structure, which DFT may not use (4 atoms): 12 s on 4 vCPUs (AMD EPYC).", "r²SCAN single point, 11 runs: from 7 s (4 atoms, 144 k-points, spin-polarised) to 34 s (8 atoms, 400 k-points, spin-polarised, light settings) on 4 vCPUs (AMD EPYC), summing to 2.6 min.", "r²SCAN relaxation (4 atoms, 600 k-points, 7 steps): 15 s on 4 vCPUs (AMD EPYC).", "r²SCAN relaxation (4 atoms, 3,468 k-points, 6 steps): 20 s on 16 vCPUs (AMD EPYC).", "r²SCAN single point with band energies (4 atoms, 726 k-points, bands at 333 k-points): 18 s on 4 vCPUs (AMD EPYC).", "r²SCAN single point with density of states (4 atoms, 2,250 k-points): 20 s on 4 vCPUs (AMD EPYC).", "r²SCAN+SOC single point with density of states (4 atoms, 2,250 k-points): 25 s on 16 vCPUs (AMD EPYC).", "Together these used 27 vCPU-minutes."]}}